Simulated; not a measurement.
{"formula": "K2BaPuBr8", "space_group": "P2/m", "property": "magnetic ground state among collinear orders", "method": {"name": "r²SCAN+U (U = 1 eV on Pu)", "program": "dft", "known_error": "Our tests don't give its error for the magnetic order of a compound of Np or Pu, and it can choose the wrong order, or give one to a crystal that really has none."}, "notes": ["The moments are spins alone, and a site's is that within a sphere whose radius is about 0.4 of its atom's shortest bond.", "A label such as Br2 counts that element's sites, in the structure's order.", "The values with spin–orbit coupling rest on a further run, with no atom moved and the spins started along c. All the others leave it out. A small change in an actinide's spin doesn't show that the coupling matters little.", "The moments on plutonium are the spins alone, without the orbital moment, which opposes the spin and is usually as large or larger. The real moments on plutonium, and their order, may be quite different, or they may vanish."], "caution": "Some of these results are doubtful; see the notes after them.", "structure": {"cell": {"a": 6.609, "b": 9.663, "c": 7.644, "beta": 94.5}, "sites": [["K", "2i", 0, 0.2506, 0], ["Ba", "1g", 0.5, 0, 0.5], ["Pu", "1h", 0.5, 0.5, 0.5], ["Br", "2m", 0.0977, 0, 0.2586], ["Br", "2n", 0.1447, 0.5, 0.2877], ["Br", "4o", 0.369, 0.2867, 0.7101]], "relaxed_in": "r²SCAN+U (U = 1 eV on Pu)", "starting_structure": "a calculated one from the Alexandria database"}, "values": {"magnetic_order": "ferromagnetic", "kind_of_order_is_decided_in_this_method": false, "net_moment_μB_per_formula_unit": 4.0, "magnetisation_T": 0.096, "site_moments_μB": {"Pu": 4.05, "Br2": -0.05, "Br3": -0.04}, "with_spin_orbit": {"sizes_of_spin_moments_μB": {"Pu": 3.85}, "net_spin_moment_μB_per_formula_unit": 3.88}, "without_it_on_the_same_k_points": {"sizes_of_spin_moments_μB": {"Pu": 4.05}, "net_spin_moment_μB_per_formula_unit": 4.0}, "list_of_orders": [{"order": "spins opposed in none of the Pu–Pu pairs at 6.61 Å, none at 7.64 Å and all at 9.66 Å", "energy_meV_per_magnetic_atom": -0.6}, {"order": "spins opposed in none of the Pu–Pu pairs at 6.61 Å, all at 7.64 Å and all at 9.66 Å", "energy_meV_per_magnetic_atom": -0.6}, {"order": "spins opposed in none of the Pu–Pu pairs at 6.61 Å, all at 7.64 Å and none at 9.66 Å", "energy_meV_per_magnetic_atom": -0.6}, {"order": "spins opposed in all of the Pu–Pu pairs at 6.61 Å, all at 7.64 Å and all at 9.66 Å", "energy_meV_per_magnetic_atom": -0.3}, {"order": "parallel spins", "energy_meV_per_magnetic_atom": 0}]}, "ground_state": {"method": "r²SCAN+U", "program": "dft", "energy_above_hull_meV_per_atom": 83}, "notes_on_the_results": {"notes": ["By their coarse meshes of k-points, the list's energies can be several meV off.", "The lowest orders that were compared lie within 1 meV per magnetic atom of each other, so in this method the crystal would order only below about 10 K, if at all, unless other pairs of spins couple more strongly.", "The magnetic order is undecided, since the lowest states are too close to rank with confidence. One of them has opposed spins and no net moment, and the values are for another.", "This is the lowest state found from 12 collinear starts. The list's distances and energies, per Pu, are from rougher runs with fewer k-points, on the structure relaxed from parallel spins. With the full k-points, and relaxed only where that promised a gain, the best other state lies within 0.1 meV per Pu of it. The list leaves out further states, from −0.3 up.", "The electrons with a U may settle in several states, and this is the lowest that a search found in this cell."]}}